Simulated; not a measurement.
{"series": "MoF6* → MoF5* + F*, on the clean faces of conductors", "what_changes": "the face", "about": "These values are gathered from the members' own records, and the series may have further members that aren't given here. A pair of members is compared in the methods that have both. The methods disagree on it if two put it in opposite orders, each by more than any stated margin, and it's otherwise too close to tell if one is within that margin. Signs are counted likewise. A percentage is null where the mean size is within the margin. Agreement between methods doesn't show that they're right.", "quantities": [{"quantity": "the reaction's energy, in eV", "methods_and_checks": ["Plane-wave PAW DFT. rev-vdW-DF2 made the structures and vibrations, from starts that learned potentials proposed, and r²SCAN+rVV10, optB88-vdW and RPBE are single points on those structures. optB88-vdW is close kin to rev-vdW-DF2, so their agreement shows little, and RPBE has no dispersion, so it binds large fragments too weakly. A star marks what is adsorbed. Each fragment is alone in its cell on a clean face, where a film that grows is crowded and rough. Energies are electronic, with no zero-point energy unless they say so. Against 9 binding energies of H, O and small molecules on Ru, Rh and Ir, derived from measurements, the mean absolute error was 0.33 eV (29% of the mean size) in rev-vdW-DF2, 0.49 (43%) in r²SCAN+rVV10, 0.33 (29%) in optB88-vdW and 0.29 (25%) in RPBE. In rev-vdW-DF2, all of them were too strong. RPBE's error is mostly that of NH₃ and two alkanes, which it binds too weakly or not at all. In rev-vdW-DF2, 7 differences between them of over 0.2 eV (0.61 on average) were 25% off, and 100% had the right sign. So rev-vdW-DF2 missed our pass mark (0.2 eV and 25%, with differences under 50% off and 85% right in sign). Trends between faces are barely tested. No measured case had a halogen, a precursor or a large ligand, or was on Mo or a compound. In all 26 whole reactions that were checked against tabulated enthalpies (of metal halides, carbonyls and RuO₄), all four methods put the way from the gaseous precursor to the film too far uphill, by a mean 1.6 to 1.9 eV a molecule (47% to 57% of the mean size). Their spread doesn't show this error, and how it's shared among the steps is unknown."], "members": [{"member": "Mo(110)", "note": "MoF6* is taken as it lands from the gas, with no full bond from its Mo to the slab. A form with one may be much lower, and may be the one in which it lands on another face. ", "rev-vdW-DF2": -1.88, "r²SCAN+rVV10": -1.93, "optB88-vdW": -1.82, "RPBE": -1.62}, {"member": "Mo(111)", "note": "MoF6* is taken as it lands from the gas, with no full bond from its Mo to the slab. A form with one may be much lower, and may be the one in which it lands on another face.", "rev-vdW-DF2": -2.36, "r²SCAN+rVV10": -2.43, "optB88-vdW": -2.22, "RPBE": -1.73}, {"member": "Mo₃Si(110)", "note": "MoF6* is taken as it lands from the gas, with no full bond from its Mo to the slab. A form with one may be much lower, and may be the one in which it lands on another face.", "rev-vdW-DF2": -1.3, "r²SCAN+rVV10": -1.1, "optB88-vdW": -1.13, "RPBE": -0.77}, {"member": "Mo₅Si₃(110)", "note": "MoF6* is taken as it lands from the gas, with no full bond from its Mo to the slab. A form with one may be much lower, and may be the one in which it lands on another face.", "rev-vdW-DF2": -1.41, "r²SCAN+rVV10": -1.17, "optB88-vdW": -1.34, "RPBE": -0.85}, {"member": "hexagonal MoSi₂(10-11)", "note": "MoF6* is taken as it lands from the gas, with no full bond from its Mo to the slab. A form with one may be much lower, and may be the one in which it lands on another face. MoF6* moves an atom of the slab by 1.3 Å, so it doesn't simply lie on the face as that was cut. MoF5* moves an atom of the slab by 1.09 Å, so it doesn't simply lie on the face as that was cut.", "rev-vdW-DF2": -0.92, "r²SCAN+rVV10": -0.95, "optB88-vdW": -0.8, "RPBE": -0.5}, {"member": "tetragonal MoSi₂(110)", "note": "MoF6* is taken as it lands from the gas, with no full bond from its Mo to the slab. A form with one may be much lower, and may be the one in which it lands on another face.", "rev-vdW-DF2": -1.81, "r²SCAN+rVV10": -1.55, "optB88-vdW": -1.68, "RPBE": -1.33}, {"member": "tetragonal MoSi₂(112)", "note": "MoF6* is taken as it lands from the gas, with no full bond from its Mo to the slab. A form with one may be much lower, and may be the one in which it lands on another face.", "rev-vdW-DF2": -1.19, "r²SCAN+rVV10": -1.44, "optB88-vdW": -1.14, "RPBE": -0.88}, {"member": "β-Mo₂N(001)", "note": "MoF6* is taken as it lands from the gas, with no full bond from its Mo to the slab. A form with one may be much lower, and may be the one in which it lands on another face. MoF6* has a moment in r²SCAN+rVV10 that differs from rev-vdW-DF2's by over 2 μB, so that energy may include the slab's own magnetism. MoF5* has a moment in r²SCAN+rVV10 that differs from rev-vdW-DF2's by over 2 μB, so that energy may include the slab's own magnetism.", "rev-vdW-DF2": -2.26, "r²SCAN+rVV10": -2.28, "optB88-vdW": -2.19, "RPBE": -2.12}], "agreement": {"margin": 0.05, "all methods but RPBE": {"on_each_member's_sign": {"agree": 8, "disagree": 0}, "on_each_pair's_order": {"agree": 25, "disagree": 2, "too_close_to_tell": 1}}, "all methods": {"on_each_member's_sign": {"agree": 8, "disagree": 0}, "on_each_pair's_order": {"agree": 25, "disagree": 3}}, "r²SCAN+rVV10 against rev-vdW-DF2": {"on_each_member's_sign": {"agree": 8, "disagree": 0}, "on_each_pair's_order": {"agree": 26, "disagree": 2}, "mean_difference": 0.035, "mean_absolute_difference_as_percent_of_the_mean_size": 8.5, "mean_absolute_difference_in_changes_between_members_as_percent_of_their_mean_size": 33.5}, "optB88-vdW against rev-vdW-DF2": {"on_each_member's_sign": {"agree": 8, "disagree": 0}, "on_each_pair's_order": {"agree": 26, "disagree": 0, "too_close_to_tell": 2}, "mean_difference": 0.101, "mean_absolute_difference_as_percent_of_the_mean_size": 6.2, "mean_absolute_difference_in_changes_between_members_as_percent_of_their_mean_size": 8.4}, "RPBE against rev-vdW-DF2": {"on_each_member's_sign": {"agree": 8, "disagree": 0}, "on_each_pair's_order": {"agree": 25, "disagree": 2, "too_close_to_tell": 1}, "mean_difference": 0.416, "mean_absolute_difference_as_percent_of_the_mean_size": 25.4, "mean_absolute_difference_in_changes_between_members_as_percent_of_their_mean_size": 32.2}}}, {"quantity": "the barrier, as the rise from the reactants to the highest of them, the top and the products, in eV", "methods_and_checks": ["Plane-wave PAW DFT. rev-vdW-DF2 made the structures and vibrations, from starts that learned potentials proposed, and r²SCAN+rVV10, optB88-vdW and RPBE are single points on those structures. optB88-vdW is close kin to rev-vdW-DF2, so their agreement shows little, and RPBE has no dispersion, so it binds large fragments too weakly. A star marks what is adsorbed. Each fragment is alone in its cell on a clean face, where a film that grows is crowded and rough. Energies are electronic, with no zero-point energy unless they say so. Against 15 barriers of small molecules on Ru, Rh, Ir and NiAl, derived from measurements (three are those of functionals that match molecular beams, one of them RPBE), the mean absolute error was 0.41 eV (46% of the mean size) in rev-vdW-DF2, 0.50 (55%) in r²SCAN+rVV10, 0.35 (39%) in optB88-vdW and 0.16 (18%) in RPBE. On average rev-vdW-DF2 put the 7 from the gas 0.56 eV (77%) too low, the 5 splittings on the surface 0.29 eV (31%) too low and the 3 recombinations 0.28 eV (22%) too high. In rev-vdW-DF2, 29 differences between them of over 0.2 eV (0.87 on average) were 58% off, and 86% had the right sign. So rev-vdW-DF2 missed our pass mark (0.2 eV and 25%, with differences under 50% off and 85% right in sign). RPBE met it. Trends between faces are barely tested. No measured case had a halogen, a precursor or a large ligand, or was on Mo or a silicide. In all 26 whole reactions that were checked against tabulated enthalpies (of metal halides, carbonyls and RuO₄), all four methods put the way from the gaseous precursor to the film too far uphill, by a mean 1.6 to 1.9 eV a molecule (47% to 57% of the mean size). Their spread doesn't show this error, and how it's shared among the steps is unknown."], "members": [{"member": "Mo(110)", "note": "The saddle's mode hardly changes the reacting Mo–F distance, so it's mainly another motion, such as a turn, a slide or an approach to the slab. MoF6* is taken as it lands from the gas, with no full bond from its Mo to the slab. A form with one may be much lower, and may be the one in which it lands on another face. ", "r²SCAN+rVV10": 0.56, "optB88-vdW": 0.61, "RPBE": 0.3}, {"member": "Mo(111)", "note": "The saddle's mode hardly changes the reacting Mo–F distance, so it's mainly another motion, such as a turn, a slide or an approach to the slab. MoF6* is taken as it lands from the gas, with no full bond from its Mo to the slab. A form with one may be much lower, and may be the one in which it lands on another face.", "rev-vdW-DF2": 0.08, "r²SCAN+rVV10": 0.0, "optB88-vdW": 0.06, "RPBE": 0.35}, {"member": "Mo₃Si(110)", "note": "MoF6* is taken as it lands from the gas, with no full bond from its Mo to the slab. A form with one may be much lower, and may be the one in which it lands on another face. ", "rev-vdW-DF2": 0.56, "r²SCAN+rVV10": 0.92, "optB88-vdW": 0.66, "RPBE": 1.03}, {"member": "Mo₅Si₃(110)", "note": "The saddle's mode hardly changes the reacting Mo–F distance, so it's mainly another motion, such as a turn, a slide or an approach to the slab. Further bonds part past its top. MoF6* is taken as it lands from the gas, with no full bond from its Mo to the slab. A form with one may be much lower, and may be the one in which it lands on another face.", "rev-vdW-DF2": 0.47, "r²SCAN+rVV10": 0.57, "optB88-vdW": 0.46, "RPBE": 0.59}, {"member": "hexagonal MoSi₂(10-11)", "note": "MoF6* is taken as it lands from the gas, with no full bond from its Mo to the slab. A form with one may be much lower, and may be the one in which it lands on another face. MoF6* moves an atom of the slab by 1.3 Å, so it doesn't simply lie on the face as that was cut. MoF5* moves an atom of the slab by 1.09 Å, so it doesn't simply lie on the face as that was cut. The top moves an atom of the slab by 0.86 Å, so it doesn't simply lie on the face as that was cut.", "rev-vdW-DF2": 0.5, "r²SCAN+rVV10": 0.73, "optB88-vdW": 0.62, "RPBE": 0.85}, {"member": "tetragonal MoSi₂(110)", "note": "The reactants are still whole on both sides of this saddle, so it only changes how they're bound. MoF6* is taken as it lands from the gas, with no full bond from its Mo to the slab. A form with one may be much lower, and may be the one in which it lands on another face.", "rev-vdW-DF2": 0.18, "r²SCAN+rVV10": 0.31, "optB88-vdW": 0.21, "RPBE": 0.42}, {"member": "tetragonal MoSi₂(112)", "note": "The saddle's mode hardly changes the reacting Mo–F distance, so it's mainly another motion, such as a turn, a slide or an approach to the slab. MoF6* is taken as it lands from the gas, with no full bond from its Mo to the slab. A form with one may be much lower, and may be the one in which it lands on another face.", "r²SCAN+rVV10": 0.43, "optB88-vdW": 0.35, "RPBE": 0.4}, {"member": "β-Mo₂N(001)", "note": "MoF6* is taken as it lands from the gas, with no full bond from its Mo to the slab. A form with one may be much lower, and may be the one in which it lands on another face. MoF6* has a moment in r²SCAN+rVV10 that differs from rev-vdW-DF2's by over 2 μB, so that energy may include the slab's own magnetism. MoF5* has a moment in r²SCAN+rVV10 that differs from rev-vdW-DF2's by over 2 μB, so that energy may include the slab's own magnetism. The top has a moment in r²SCAN+rVV10 that differs from rev-vdW-DF2's by over 2 μB, so that energy may include the slab's own magnetism. ", "rev-vdW-DF2": 0.13, "r²SCAN+rVV10": 0.36, "optB88-vdW": 0.18, "RPBE": 0.43}]}]}